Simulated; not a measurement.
{"formula": "Si2(CN2)N2", "space_group": "Aea2", "property": "point defect", "of": {"defect": "N vacancy", "site": ["N", "8b", 0.0286, 0.0856, 0.0551]}, "method": {"name": "HSE06 supercell at one k-point, with the atoms relaxed from where r²SCAN left them after a search in PBEsol, and corrected for its size, with r²SCAN's changes of energy in a larger supercell of 168 atoms", "program": "VASP 6.6.1, with our DFT code for the band gap and the permittivities, and pydefect 0.10.1 for the correction", "known_error": "Seven anion vacancies' levels were 0.5 eV from measured ones on average; those tests had no larger supercell and no relaxation in the hybrid."}, "notes": ["Only the nearest neighbours are listed, so longer bonds may be left out. An element's sites are numbered in the order in which the structure lists them.", "The remaining notes are on the crystal's structure and ground state.", "The gap in r²SCAN is typically 20 to 30% too narrow, by our tests."], "caution": "Some of these results are doubtful; see the notes after them.", "values": {"host_band_gap_eV": 5.79, "stable_charges": [1, 0, -1], "further_charges_may_be_stable": true, "transition_levels": [{"charges": "+1/0", "above_valence_band_eV": 2.95, "below_conduction_band_eV": 2.84}, {"charges": "0/-1", "above_valence_band_eV": 3.91, "below_conduction_band_eV": 1.89}], "capture_of_a_carrier": {"charge_before": 0, "captures": "hole", "zero_phonon_line_eV": 2.95, "relaxation_energy_eV": 1.59, "mean_phonon_energy_meV": 70, "huang_rhys_factor": 22.7, "classical_barrier_to_nonradiative_capture_eV": 0.29, "emission_peak_if_radiative_eV": 1.37, "emission_width_at_300_K_eV": 0.84}}, "structure": {"cell": {"a": 5.469, "b": 13.925, "c": 4.85}, "sites": [["Si", "8b", 0.0971, 0.2023, 0], ["C", "4a", 0, 0, 0.0489], ["N", "8b", 0.0286, 0.0856, 0.0551], ["N", "8b", 0.1257, 0.2281, 0.6543]], "relaxed_in": "r²SCAN", "starting_structure": "a calculated one from the Materials Project"}, "ground_state": {"method": "r²SCAN", "program": "our DFT code", "energy_above_hull_meV_per_atom": 85, "magnetic_order": "none"}, "notes_on_the_results": {"notes": ["Charges from +3 to −1 were calculated, in a supercell of 84 atoms whose images lie 10.9 Å apart. There, at one mean-value k-point, away from Γ, VASP relaxed 26 defect structures with PBEsol, and then, with r²SCAN, the best at each charge that the defect held. A relaxation stops, often at its first step in the second functional, once it is predicted to gain under 4 meV more in the first or 8 meV in the second, and that gain is counted. One that runs out of steps may have up to 50 meV left. The size correction (after Kumagai and Oba) uses a static permittivity of 4.9 to 8.8 by axis. Each of two sites of N had its own search through the charges. The numbers here are for the site N1, on which the defect costs least in r²SCAN, to within 0.1 eV, in mid-gap.", "VASP then relaxed the perfect cell and three of the defect's structures in HSE06, on the same lattice. The perfect cell's atoms moved by up to 0.02 Å, which gained 0.03 eV, and the defect's structures were given the same moves beforehand. The valence-band top is the perfect cell's highest level, moved by r²SCAN's step from its k-point to the true top. The gap of 5.79 eV is HSE06's by our DFT code on r²SCAN's structure, plus the 0.02 eV by which relaxing widened it at the cell's k-point.", "With r²SCAN, VASP also relaxed the states that are stable or nearly so in a larger supercell, of 168 atoms whose images lie 13.9 Å apart, and corrected them likewise. That changed their energies by +0.04 eV at +1, +0.02 eV at 0 and +0.03 eV at −1. HSE06 wasn't run in that cell, and its energies at those charges are given the same changes.", "As the Fermi level rises through the gap, the defect's charge seems to go from +1 to 0, then −1. (+1/0) lies 2.95 eV above the valence-band top and 2.84 eV below the conduction-band bottom. (0/−1) lies 3.91 eV above the valence-band top and 1.89 eV below the conduction-band bottom.", "Counting from the valence-band top, the study from r²SCAN's energies, in HSE06's gap of 5.77 eV on r²SCAN's structure, has (+1/0) at 2.94 eV; (0/−1) at 3.94 eV.", "At a charge of +1, its nearest C (at first 1.20 Å away) moves about 0.45 Å inwards. At a charge of 0, with one unpaired electron and 55% of the atoms' spin on one Si, its nearest C (at first 1.20 Å away) moves about 0.25 Å outwards. At a charge of −1, one C atom nearby moves 1.0 Å, and then has 1 N at 1.19 Å.", "The defect's own relaxation in HSE06 gained 0.02 eV at +1, 0.03 eV at 0 and 0.03 eV at −1.", "At a charge of 0 the defect can capture a hole from the valence-band top, which frees 2.95 eV. The atoms then move, by 4.9 amu^½ Å in mass-weighted distance, and give 1.59 eV to phonons, so the emission peaks at 1.37 eV. Of that relaxation, 0.26 eV is the correction for the cell's size, mostly for the ions' polarisation beyond it. The motion and its forces are only those within the cell. By the forces that set off that motion, the phonons' mean energy is 70 meV, and so the Huang–Rhys factor is 23. That makes the band 0.78 eV wide at half its height in the cold, and 0.84 eV at 300 K. The two states' parabolas cross 0.29 eV up, which is the classical barrier to capture without light. Any error in HSE06's gap passes into these energies. Stiff modes rule the phonons' mean energy, so the Huang–Rhys factor is a lower bound. In our one test, HSE06 put the emission of C in GaN 0.6 eV too low.", "The levels on the other site are only for information, and are from r²SCAN's energies in the first supercell, counted from HSE06's valence-band top. On N2 it costs 1.76 eV more in mid-gap, and has (+1/0) at 2.53 eV; (0/−1) at 3.13 eV; (−1/−2) at 5.54 eV.", "The study in r²SCAN has these doubts, which the hybrid hasn't tested. A separate search, for the crystal's doping limits, found this defect lower in the first supercell, with a formation energy at the valence-band top of 18.36 eV at a charge of −3 and 24.38 eV at −4, though perhaps on another site. So a stable charge or a level may be missing or wrong here.", "HSE06 often makes so wide a gap too narrow, by a few tenths of an eV or, in the widest, by over 2 eV, so levels may lie further from one edge or both than is given, and one just inside the true gap may be missed."]}, "run_times": {"this_property": ["Our DFT code, r²SCAN single point (14 atoms, 75 k-points): 8 s on 4 vCPUs (AMD EPYC).", "Our DFT code, HSE06 single point with band energies (14 atoms, 36 k-points, bands at 5 k-points): 26 s on 16 vCPUs (AMD EPYC).", "Our DFT code, r²SCAN single point with band energies (14 atoms, 144 k-points, bands at 4 k-points): 12 s on 4 vCPUs (AMD EPYC).", "Our DFT code, r²SCAN DFPT Γ-point phonons, permittivity and Born charges with their ground state (14 atoms, 75 k-points, 75-point k-mesh for the density and further k-points of its own for the field's response): 12 s on 16 vCPUs (AMD EPYC).", "pydefect, finite-size charge corrections, 32 runs: 2 to 4 s each on 4 vCPUs, summing to 78 s.", "Its runs, timed or not, include those on the perfect crystal, and the semilocal search for the defect's structures."]}}